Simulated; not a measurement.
{"formula": "Cu2NiTaO6", "space_group": "P1", "property": "magnetic ordering temperature, exchange couplings and magnons", "method": {"name": "r²SCAN linear response, with a classical Monte Carlo", "program": "The DFT code and UppASD 6.0.2"}, "notes": ["These values belong to the calculated collinear order, which may well not be the real one, and another order would have others.", "The spins are turned slightly, with all the electrons free to relax, and the energy is mapped on E = −Σ J e·e over pairs of unit vectors, so a positive J favours parallel spins.", "The response leaves out the U with which the crystal was relaxed.", "The model leaves out anisotropy, which can hold a collinear order against a small gain.", "The Curie–Weiss temperature is much rougher than an ordering temperature, and can have the wrong sign where couplings compete.", "A coupling's neighbours are the number of such pairs that an atom of its first site has, on average.", "An element's sites are numbered as they come in the structure.", "The values leave out spin–orbit coupling.", "The remaining notes are on the crystal's structure and ground state.", "In our tests on ten oxides and oxychlorides of divalent Cu, the gap in r²SCAN with a U missed measured ones by 0.4 eV on average, and was from 1.0 too narrow to 0.4 too wide.", "r²SCAN+U can choose the wrong magnetic order, or give one to a crystal that really has none.", "Where Cu is beyond divalent, the gap and the moments can be false: r²SCAN with a U gave both to LaCuO₃, whose films are paramagnetic metals (Wang et al., arXiv:2504.07369, 2025)."], "caution": "Some of these results are doubtful; see the notes after them.", "structure": {"cell": {"a": 5.007, "b": 5.084, "c": 5.405, "alpha": 63.45, "beta": 89.26, "gamma": 61.29}, "sites": [["Cu", "1a", 0, 0, 0], ["Cu", "1a", 0.5117, -0.0131, 0.5101], ["Ni", "1a", 0.793, 0.4103, 0.398], ["Ta", "1a", 0.2972, 0.4037, 0.9065], ["O", "1a", 0.071, 0.5398, 0.1757], ["O", "1a", 0.2277, 0.8639, 0.7151], ["O", "1a", 0.39, 0.9088, 0.206], ["O", "1a", 0.5915, 0.2006, 0.7073], ["O", "1a", 0.7033, 0.1919, 0.206], ["O", "1a", 0.9379, 0.4669, 0.7147]], "relaxed_in": "r²SCAN+U (U = 3 eV on Cu and 2.4 eV on Ni)", "starting_structure": "a calculated one from the Alexandria database"}, "values": {"curie_temperature_K": null, "mean_field_temperature_K": null, "curie_weiss_temperature_K": -10, "model_keeps_the_order": false, "magnon_bandwidth_meV": null, "mean_spins_with_what_they_induce_μB": {"Cu1": 1.66, "Cu2": 0.77, "Ni": 1.89}, "chief_couplings": [{"pair": "Cu1–Ni", "distance_Å": 2.82, "neighbours": 1, "spins": "opposed", "J_meV": 10.6}, {"pair": "Cu1–Ni", "distance_Å": 3.45, "neighbours": 1, "spins": "opposed", "J_meV": -3.6}, {"pair": "Cu1–Ni", "distance_Å": 3.45, "neighbours": 1, "spins": "opposed", "J_meV": -1.1}, {"pair": "Cu1–Ni", "distance_Å": 3.52, "neighbours": 1, "spins": "opposed", "J_meV": -1.0}, {"pair": "Cu1–Ni", "distance_Å": 6.08, "neighbours": 1, "spins": "opposed", "J_meV": -3.4}, {"pair": "Cu1–Ni", "distance_Å": 6.08, "neighbours": 1, "spins": "opposed", "J_meV": -0.6}, {"pair": "Cu2–Ni", "distance_Å": 2.92, "neighbours": 1, "spins": "parallel", "J_meV": 1.5}, {"pair": "Cu2–Ni", "distance_Å": 2.95, "neighbours": 1, "spins": "parallel", "J_meV": 2.3}, {"pair": "Cu2–Ni", "distance_Å": 3.07, "neighbours": 1, "spins": "parallel", "J_meV": 1.6}, {"pair": "Cu1–Cu2", "distance_Å": 3.66, "neighbours": 2, "spins": "opposed", "J_meV": -8.7}, {"pair": "Cu1–Cu2", "distance_Å": 3.66, "neighbours": 1, "spins": "opposed", "J_meV": -2.4}, {"pair": "Cu1–Cu2", "distance_Å": 3.75, "neighbours": 1, "spins": "opposed", "J_meV": -21.7}, {"pair": "Cu1–Cu2", "distance_Å": 3.83, "neighbours": 1, "spins": "opposed", "J_meV": 5.7}, {"pair": "Cu1–Cu2", "distance_Å": 3.94, "neighbours": 1, "spins": "opposed", "J_meV": 9.8}]}, "ground_state": {"method": "r²SCAN+U", "program": "dft", "energy_above_hull_meV_per_atom": 108, "magnetic_order": "ferrimagnetic", "kind_of_order_is_decided_in_this_method": false}, "notes_on_the_results": {"notes": ["In this calculation it is an insulator, with a gap of 0.30 eV. That is judged on a k-mesh, between whose points so narrow a gap may close. The moment on O1 (0.13 μB) counts as induced, and not as a spin. Induced moments are by Hirshfeld's partitioning.", "All of one atom's couplings add up to: Cu1 +48.8, Cu2 +26.0, Ni +6.10 meV. In such a sum each counts as positive where it favours this order. The model fades them out between 7 and 14 Å, and each sum is of the faded ones, though the chief couplings are given whole. Couplings that aren't listed change these sums markedly. In the model, parallel spins lie 19 meV per spin above this order, with the structure held.", "Cooled in UppASD, the model ends in a spiral or canted state, 7.5 meV per spin below this order. That gain is 35.8% of the cooled state's energy. In that state the Cu1–Ni pairs at 2.82 Å that are opposed in this order have a mean cosine of +0.59, and the Cu1–Cu2 pairs at 3.94 Å that are opposed in this order have a mean cosine of +0.81.", "In a classical Monte Carlo (UppASD) the cooled state orders at 133 K, against 220 K in mean field. Since that state isn't the collinear order that was calculated, neither of its temperatures is given as a value. Couplings from small turns may not hold so far from the calculated order, so they suggest only that turning some spins would lower it. In a ferrimagnet the Curie–Weiss temperature describes only the susceptibility far above the transition, and says little about the transition itself.", "The response is on a k-mesh of 294 points, with a smearing of 0.05 eV.", "With the same couplings, quantum spins that all had one S would have mean-field and Curie–Weiss temperatures (S + 1)/S times as large as these classical ones. But the model's moments differ in size, and if the real spins do too, no such factor holds.", "For Cr, Mn, Fe and Ni, r²SCAN's couplings are usually too strong (judging by Alaei et al., arXiv:2504.15764). Classical spins order too low, which partly hides that in the temperature.", "On Cu, r²SCAN's magnons are probably too high, as Sr₂CuO₂Cl₂'s are by nearly half.", "The remaining notes are on the crystal's structure and ground state.", "The magnetic order is undecided, since the lowest states are too close to rank with confidence.", "The gap depends on the order: in r²SCAN+U and on the same k-points, another state, with opposed spins and no net moment, has a gap that is 0.13 eV wider."]}, "run_times": {"this_property": ["r²SCAN single point (10 atoms, 168 k-points, spin-polarised, light settings): 18 s on 16 vCPUs (AMD EPYC).", "r²SCAN single point with exchange couplings (10 atoms, 294 k-points, spin-polarised): 11 min on 16 vCPUs (Intel Xeon).", "UppASD, classical Heisenberg Monte Carlo temperature scan with the model's ground state (3 spins and 504 couplings per cell, supercells of some thousands of spins): 3.0 min on 2 vCPUs (AMD EPYC).", "Together these used 3.1 vCPU-hours."]}}